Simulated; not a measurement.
{"formula": "ErVO4", "space_group": "I4_1/amd", "property": "the elastic constants, and the bulk, shear and Young's moduli", "method": {"name": "small strains, starting from the crystal as relaxed in RPBE", "program": "our DFT code", "run_in": "RPBE", "as_run": ["Our DFT code strained the relaxed crystal, in RPBE."], "in_general": "The cell is strained slightly along each independent direction, its atoms are relaxed, and the elastic constants are read from the stresses, in the ground state's own method and magnetic order. The moduli are Hill's means for a dense polycrystal at 0 K. They say how a perfect crystal gives at first, and nothing of when it yields or breaks. Our DFT code, VASP or ABINIT gives the forces and stresses, and our own scripts fit the constants to them. Outside our DFT code they also relax the atoms, and they correct VASP's stress for its cutoff.", "caveats": ["Our PAW files hold the 4f electrons of Er in the core, as those of a trivalent ion, so its 4f moments and levels are left out unless a method treats that shell by name."]}, "notes": ["Our DFT code strained the relaxed crystal, in RPBE."], "values": {"bulk_modulus_in_GPa": 120, "shear_modulus_in_GPa": 49, "Young's_modulus_in_GPa": 129}, "structure": {"origin_choice": 2, "cell": {"a": 7.211, "c": 6.323}, "sites": [["Er", "4a", 0, 0.75, 0.125], ["V", "4b", 0, 0.25, 0.375], ["O", "16h", 0, 0.0657, 0.2005]], "relaxed_in": "RPBE", "starting_structure": "a measured one from the Crystallography Open Database"}, "notes_on_the_results": {"notes": ["Elastic constants in GPa (atoms relaxed under strains of about 1%, x along a and y in the plane of a and b): C₁₁ = 210, C₁₂ = 41.6, C₁₃ = 79.4, C₃₃ = 280, C₄₄ = 43.2, C₆₆ = 21.4.", "A polycrystal, by Hill's mean: bulk modulus 120 GPa, shear modulus 48.6 GPa, Young's modulus 129 GPa, Poisson's ratio 0.32."]}, "run_times": {"this_calculation": ["Our DFT code, RPBE relaxation in a fixed cell for the elastic constants, 2 runs (12 atoms, 5×5×5 k-mesh): 7 s (6 steps) and 9 s (7 steps) on 16 vCPUs (AMD EPYC).", "Our DFT code, RPBE relaxation in a fixed cell for the elastic constants, 2 runs (12 atoms, 5×5×5 k-mesh, 4 steps): 10 s each on 4 vCPUs (AMD EPYC).", "Together these used 5.6 vCPU-minutes."]}}